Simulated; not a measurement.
{"formula": "La4Ag2GaAl", "space_group": "R-3m", "property": "orbital make-up of the electronic states", "method": {"name": "r²SCAN, with Löwdin's projections of the states", "program": "our DFT code", "known_error": "In our tests on 61 crystals, our DFT code and VASP agreed within 0.05 eV on a centre and 1 point on a share nine times in ten, but another choice of orbitals often changes a share by 10 to 60% of itself, and typically moves a centre by 0.1 eV, or by 0.3 for an early metal's d and 0.7 for a metal's p."}, "notes": ["Our DFT code projects the states on free atoms' orbitals, made orthogonal by Löwdin's method, and our own script averages over energy, so counts and shares are approximate.", "A shell's centre is the mean energy of the middle 80% of its filled states, over all its element's atoms, and its marks are the means around their 10% and 90% points. Its count includes its share of the bonds, so a formally empty shell has one too.", "Energies are from the Fermi level, and states are counted down to −12 eV, or −17 for La 5d, Ga 4s, Ga 4p and Al 3p. A shell may have gaps between its marks, so its centre is a mean and needn't be a level. Weight in a distant band can pull a mark far out, and the centre too.", "Densities of states are of both spins, and are converged to about 5%, except beside narrow peaks and in dips. Those at the Fermi level are averaged over about 0.1 eV, so beside a steep edge they take in its tail.", "The rest of the states lies in shells that aren't named, such as most elements' outer s, or in no orbital, as between the atoms. Most metals' empty p shells aren't projected on, so their neighbours' counts and shares take in part of that weight.", "The d shell of La is wide enough to take in part of the neighbours' states, so its weight in the filled states and at the Fermi level can be too high.", "The f shell of La is empty in the free atom, so its count is mixed in from other states, and its weight in the filled states and at the Fermi level depends much on the projection."], "caution": "The crystal's structure or ground state is in some doubt; see the notes after the results.", "values": {"filled_shells": {"La 5d": {"electrons_per_atom": 2.1, "centre_eV": -1.77, "lower_mark_eV": -4.9, "upper_mark_eV": -0.2}, "La 4f": {"electrons_per_atom": 0.1, "centre_eV": -1.17, "lower_mark_eV": -4.5, "upper_mark_eV": -0.2}, "Ag 4d": {"electrons_per_atom": 9.7, "centre_eV": -4.96, "lower_mark_eV": -5.1, "upper_mark_eV": -4.7}, "Ga 4s": {"electrons_per_atom": 1.2, "centre_eV": -5.81, "lower_mark_eV": -6.2, "upper_mark_eV": -4.1}, "Ga 4p": {"electrons_per_atom": 2.3, "centre_eV": -1.15, "lower_mark_eV": -2.8, "upper_mark_eV": -0.2}, "Al 3p": {"electrons_per_atom": 2.3, "centre_eV": -1.18, "lower_mark_eV": -3.2, "upper_mark_eV": -0.2}}, "states_at_the_fermi_level_per_eV_per_atom": 0.89, "mean_states_per_eV_per_atom_in_ranges_from_the_fermi_level": {"−1.5 to 0 eV": 0.83, "−0.3 to 0 eV": 0.83, "0 to 0.3 eV": 0.93, "0 to 1.5 eV": 1.08}, "shares_at_the_fermi_level_percent": {"La 5d": 66, "Ga 4p": 10, "Al 3p": 9, "La 4f": 5, "Ag 4d": 3, "the rest": 7}, "states_at_the_fermi_level_per_eV_per_atom_of_its_element": {"La 5d": 1.17, "La 4f": 0.09, "Ag 4d": 0.11, "Ga 4s": 0.021, "Ga 4p": 0.69, "Al 3p": 0.66}}, "structure": {"cell": {"a": 5.404, "c": 26.48}, "sites": [["La", "6c", 0, 0, 0.1221], ["La", "6c", 0, 0, 0.3725], ["Ag", "6c", 0, 0, 0.2438], ["Ga", "3a", 0, 0, 0], ["Al", "3b", 0, 0, 0.5]], "relaxed_in": "r²SCAN", "starting_structure": "a calculated one from the Alexandria database"}, "ground_state": {"method": "r²SCAN", "program": "our DFT code", "energy_above_hull_meV_per_atom": 39, "magnetic_order": "ferromagnetic", "kind_of_order_is_decided_in_this_method": false}, "notes_on_the_results": {"notes": ["Within 1.5 eV of the Fermi level the density of states, per eV and atom and averaged over about 0.1 eV, is highest (1.81) at the upper end of that range. Within 1.5 eV of the Fermi level it is lowest (0.51) at +0.65 eV.", "The remaining notes are on the crystal's structure and ground state.", "The magnetic order is undecided, since the lowest states are too close to rank with confidence. DFT often gives a metal weak moments that the real one lacks, so this one's may not be real."]}, "run_times": {"this_property": ["Our DFT code, r²SCAN single point with density of states (8 atoms, 8×8×8 k-mesh, 14×14×14 k-mesh for the density of states, spin-polarised): 68 s on 16 vCPUs (AMD EPYC)."]}}